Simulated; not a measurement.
{"formula": "CsRb6Au2O", "space_group": "P1", "property": "orbital make-up of the electronic states", "method": {"name": "r²SCAN, with Löwdin's projections of the states", "program": "our DFT code", "known_error": "In our tests on 61 crystals, our DFT code and VASP agreed within 0.05 eV on a centre and 1 point on a share nine times in ten, but another choice of orbitals often changes a share by 10 to 60% of itself, and typically moves a centre by 0.1 eV, or by 0.3 for an early metal's d and 0.7 for a metal's p."}, "notes": ["Our DFT code projects the states on free atoms' orbitals, made orthogonal by Löwdin's method, and our own script averages over energy, so counts and shares are approximate.", "A shell's centre is the mean energy of the middle 80% of its filled states, over all its element's atoms, and its marks are the means around their 10% and 90% points. Its count includes its share of the bonds, so a formally empty shell has one too.", "What a shell has below the lowest energy that is counted, as in the 2s bands of N, O and F, is left out, so its count can be short.", "Energies are from the Fermi level, and states are counted down to −12 eV, or −17 for Cs 5p and Rb 4p. A shell may have gaps between its marks, so its centre is a mean and needn't be a level. Weight in a distant band can pull a mark far out, and the centre too.", "Densities of states are of both spins, and are converged to about 5%, except beside narrow peaks and in dips. Those at the Fermi level are averaged over about 0.1 eV, so beside a steep edge they take in its tail.", "The empty d shells of Cs and Rb aren't projected on, though those of Ca, Sr and Ba are. So the other atoms' figures take in part of that weight, and can read up to about a fifth higher than they would beside one of those three.", "These states are calculated without spin–orbit coupling, which would split Au 5d, Cs 5p and Rb 4p."], "caution": "Some of these results are doubtful; see the notes after them.", "structure": {"cell": {"a": 7.935, "b": 8.578, "c": 9.404, "alpha": 67.91, "beta": 65.08, "gamma": 63}, "sites": [["Cs", "1a", 0, 0, 0], ["Rb", "1a", 0.1178, 0.5883, 0.7168], ["Rb", "1a", 0.3976, 0.4879, 0.2924], ["Rb", "1a", 0.381, 0.9127, 0.3603], ["Rb", "1a", 0.5957, 0.1765, 0.6597], ["Rb", "1a", 0.6166, 0.5939, 0.7138], ["Rb", "1a", 0.8613, 0.4803, 0.2955], ["Au", "1a", 0.096, 0.2455, 0.6004], ["Au", "1a", 0.6436, 0.7911, 0.9836], ["O", "1a", 0.4901, 0.5462, 0.512]], "relaxed_in": "r²SCAN", "starting_structure": "a calculated one from the Alexandria database"}, "values": {"filled_shells": {"Cs 5p": {"electrons_per_atom": 6.0, "centre_eV": -10.86, "lower_mark_eV": -10.9, "upper_mark_eV": -10.8}, "Rb 4p": {"electrons_per_atom": 6.0, "centre_eV": -12.89, "lower_mark_eV": -13.1, "upper_mark_eV": -12.6}, "Au 5d": {"electrons_per_atom": 9.9, "centre_eV": -3.96, "lower_mark_eV": -4.1, "upper_mark_eV": -3.8}, "O 2p": {"electrons_per_atom": 5.3, "centre_eV": -1.76, "lower_mark_eV": -1.8, "upper_mark_eV": -1.7}}, "states_at_the_fermi_level_per_eV_per_atom": 0.44, "mean_states_per_eV_per_atom_in_ranges_from_the_fermi_level": {"−1.5 to 0 eV": 0.2, "−0.3 to 0 eV": 0.47, "0 to 0.3 eV": 0.31, "0 to 1.5 eV": 0.62}, "shares_at_the_fermi_level_percent": {"O 2p": 2, "the rest": 97}, "states_at_the_fermi_level_per_eV_per_atom_of_its_element": {"Au 5d": 0.005, "O 2p": 0.1}}, "ground_state": {"method": "r²SCAN", "program": "our DFT code", "energy_above_hull_meV_per_atom": 38, "magnetic_order": "none"}, "notes_on_the_results": {"notes": ["Within 1.5 eV of the Fermi level the density of states, per eV and atom and averaged over about 0.1 eV, is highest (0.93) at +1.45 eV. Unaveraged, it is under 0.002, as in a gap or a very light band, from about −1.67 to −0.57 eV.", "The rest of the states lies in shells that aren't named, such as most elements' outer s, or in no orbital, as between the atoms. At the Fermi level it is so large that the named shells are a poor description. Most metals' empty p shells aren't projected on, so their neighbours' counts and shares take in part of that weight.", "The remaining notes are on the crystal's structure and ground state.", "The crystal's relaxation moved far from the starting structure."]}, "run_times": {"this_property": ["Our DFT code, r²SCAN single point with density of states (10 atoms, 150 k-points, 720-point k-mesh for the density of states): 4.5 min on 16 vCPUs (Intel Xeon)."]}}